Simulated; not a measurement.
{"formula": "AlCr4Se8", "space_group": "F-43m", "property": "phonon spectrum", "method": {"name": "harmonic phonons by finite displacements in r²SCAN", "program": "The DFT code for the forces and phonopy 4.13 for the interpolation, with our own scripts for the force constants and sums", "known_error": "In our tests on crystals that r²SCAN makes magnetic metals, the highest optical frequency at Γ, without any longitudinal shift, was typically 4% from the measured one and at worst 19% (12 crystals), but it gave a stable ferromagnet (hcp Co) a large imaginary mode in two programs."}, "notes": ["The force constants are from frozen waves at 3 distinct wavevectors, on a superlattice that is at least 14 Å across.", "The electrons are smeared by 0.15 eV, which weakens any anomaly that comes from the Fermi surface.", "The sums over the modes are given whether or not the crystal survives to each temperature, and leave out anharmonicity, thermal expansion, the electrons' part and the spins' part.", "The k-points can move a metal's low modes far: in our tests a denser mesh raised one by half in one metal, and made a large imaginary one real in another.", "An instability that the Fermi surface causes between the calculated wavevectors could be missed, as could a weak one to a uniform strain.", "The Debye temperature is that of a Debye spectrum with the same mean frequency, and can lie far from the usual one, which rests on the sound waves.", "The dispersion's lines are in the reciprocal axes of the conventional cell, and run from Γ up to the wave that doubles the primitive cell. A point with * is interpolated, which is least sure for the lowest branches, and can make a real mode imaginary.", "The remaining notes are on the crystal's structure and ground state.", "Without a U, r²SCAN can turn an insulating sulfide or selenide with moments into a metal, as r²SCAN did GaV₄S₈ in our tests, though most such metals had no gap in HSE06 either.", "r²SCAN can give a metal moments that are too large, or that the real one lacks, and can choose the wrong order."], "structure": {"cell": {"a": 10.41}, "sites": [["Al", "4a", 0, 0, 0], ["Cr", "16e", 0.3824, 0.3824, 0.3824], ["Se", "16e", 0.1334, 0.1334, 0.1334], ["Se", "16e", 0.6201, 0.6201, 0.6201]], "relaxed_in": "r²SCAN", "starting_structure": "a calculated one, made by putting other elements into a structure from the Materials Project or the Crystallography Open Database and relaxing it with the learned potential PET-OMat"}, "values": {"has_imaginary_modes": false, "highest_frequency_cm-1": 343, "optical_frequencies_at_gamma_cm-1": [87, 87, 87, 93, 93, 93, 133, 133, 133, 134, 134, 136, 136, 136, 145, 145, 171, 176, 176, 176, 212, 212, 223, 223, 223, 226, 229, 229, 229, 272, 272, 272, 282, 339, 339, 339], "frequencies_at_zone_boundary_cm-1": {"X": [38, 38, 65, 65, 77, 97, 97, 100, 106, 119, 121, 131, 135, 135, 142, 143, 146, 153, 153, 165, 165, 169, 171, 202, 217, 219, 225, 225, 234, 234, 234, 238, 258, 258, 259, 276, 334, 334, 343], "L": [46, 46, 64, 64, 70, 85, 91, 91, 106, 116, 116, 126, 143, 143, 143, 152, 152, 153, 153, 160, 167, 167, 172, 205, 215, 215, 220, 226, 226, 232, 232, 247, 258, 258, 272, 276, 336, 336, 339]}, "dispersion_cm-1": {"(ζ, 0, 0)": {"ζ = 0": [0, 0, 0, 87, 87, 87, 93, 93, 93, 133, 133, 133, 134, 134, 136, 136, 136, 145, 145, 171, 176, 176, 176, 212, 212, 223, 223, 223, 226, 229, 229, 229, 272, 272, 272, 282, 339, 339, 339], "ζ = 1/2*": [26, 26, 57, 77, 77, 93, 93, 96, 99, 111, 126, 134, 134, 141, 142, 144, 146, 146, 151, 165, 170, 170, 176, 212, 213, 218, 223, 224, 224, 231, 231, 237, 266, 266, 268, 278, 336, 336, 340], "ζ = 1": [38, 38, 65, 65, 77, 97, 97, 100, 106, 119, 121, 131, 135, 135, 142, 143, 146, 153, 153, 165, 165, 169, 171, 202, 217, 219, 225, 225, 234, 234, 234, 238, 258, 258, 259, 276, 334, 334, 343]}, "(ζ, ζ, 0)": {"ζ = 0": [0, 0, 0, 87, 87, 87, 93, 93, 93, 133, 133, 133, 134, 134, 136, 136, 136, 145, 145, 171, 176, 176, 176, 212, 212, 223, 223, 223, 226, 229, 229, 229, 272, 272, 272, 282, 339, 339, 339], "ζ = 1/2*": [43, 43, 61, 65, 81, 87, 91, 95, 104, 111, 114, 135, 139, 140, 144, 145, 149, 150, 159, 161, 165, 167, 174, 207, 215, 216, 220, 226, 228, 230, 232, 244, 258, 262, 269, 276, 336, 336, 340], "ζ = 1": [38, 38, 65, 65, 77, 97, 97, 100, 106, 119, 121, 131, 135, 135, 142, 143, 146, 153, 153, 165, 165, 169, 171, 202, 217, 219, 225, 225, 234, 234, 234, 238, 258, 258, 259, 276, 334, 334, 343]}, "(ζ, ζ, ζ)": {"ζ = 0": [0, 0, 0, 87, 87, 87, 93, 93, 93, 133, 133, 133, 134, 134, 136, 136, 136, 145, 145, 171, 176, 176, 176, 212, 212, 223, 223, 223, 226, 229, 229, 229, 272, 272, 272, 282, 339, 339, 339], "ζ = 1/4*": [25, 25, 49, 80, 80, 89, 94, 94, 95, 118, 118, 134, 139, 139, 140, 144, 144, 152, 152, 160, 172, 172, 175, 213, 213, 216, 221, 225, 225, 229, 229, 240, 266, 266, 272, 279, 337, 337, 339], "ζ = 1/2": [46, 46, 64, 64, 70, 85, 91, 91, 106, 116, 116, 126, 143, 143, 143, 152, 152, 153, 153, 160, 167, 167, 172, 205, 215, 215, 220, 226, 226, 232, 232, 247, 258, 258, 272, 276, 336, 336, 339]}}, "density_of_states": {"bin_width_cm-1": 20, "percent_of_modes": [0, 2, 4, 6, 8, 7, 5, 16, 10, 0, 8, 13, 5, 7, 0, 0, 6, 1]}, "mean_frequency_cm-1": 175, "mean_frequency_by_element_cm-1": {"Al": 295, "Cr": 198, "Se": 148}, "debye_temperature_of_the_mean_frequency_K": 335, "widest_gap_cm-1": 52, "branch_groups": [{"branches": 23, "range_cm-1": [0, 177], "kinetic_energy_percent": {"Se": 83, "Cr": 14}}, {"branches": 9, "range_cm-1": [202, 247], "kinetic_energy_percent": {"Cr": 65, "Se": 35}}, {"branches": 4, "range_cm-1": [255, 282], "kinetic_energy_percent": {"Cr": 71, "Se": 29}}, {"branches": 3, "range_cm-1": [334, 343], "kinetic_energy_percent": {"Al": 80, "Se": 19}}], "zero_point_energy_meV_per_atom": 32.5, "vibrational_free_energy_meV_per_atom": {"50 K": 32, "100 K": 28, "200 K": 9, "298 K": -20, "600 K": -153, "1000 K": -389}, "vibrational_entropy_J_per_K_mol_atoms": {"50 K": 3.7, "100 K": 11.3, "200 K": 24.3, "298 K": 33.2, "600 K": 50.0, "1000 K": 62.6}, "isochoric_heat_capacity_J_per_K_mol_atoms": {"50 K": 6.9, "100 K": 15.2, "200 K": 21.5, "298 K": 23.3, "600 K": 24.5, "1000 K": 24.8}, "isochoric_specific_heat_at_298_K_J_per_g_K": 0.349, "mean_on_site_force_constant_N_per_m": {"Al": 150, "Cr": 136, "Se": 120}, "rms_displacement_along_one_axis_at_298_K_Å": {"Al": 0.099, "Cr": 0.109, "Se": 0.105}, "rms_displacement_along_one_axis_at_0_K_Å": {"Al": 0.052, "Cr": 0.047, "Se": 0.043}}, "ground_state": {"method": "r²SCAN", "program": "dft", "energy_above_hull_meV_per_atom": 11, "magnetic_order": "ferromagnetic"}, "notes_on_the_results": {"notes": ["The zone's boundary is listed only where a wave doubles the cell. The softest mode there has 67% of its kinetic energy on Se and 31% on Cr, and moves the atoms mostly across the wavevector.", "The forces are those of its calculated ferromagnetic order at 0 K.", "The remaining notes are on the crystal's structure and ground state.", "The ground state's Fermi level lies about 0.1 eV below a gap of about 0.7 eV, with 1 hole between them for every 13 atoms."]}, "run_times": {"this_property": ["r²SCAN single point (13 atoms, 128 k-points, spin-polarised): 35 s on 4 vCPUs (AMD EPYC).", "r²SCAN single point, 23 runs (spin-polarised): from 31 s (13 atoms, 128 k-points) to 1.7 min (26 atoms, 64 k-points) on 16 vCPUs (AMD EPYC), summing to 27 min.", "phonopy, phonon spectrum and thermal properties from given force constants (13 atoms): 2 s on 4 vCPUs (Intel Xeon).", "phonopy, phonon density of states from given force constants (13 atoms): 2 s on 4 vCPUs (Intel Xeon).", "phonopy, phonon dispersion from given force constants (13 atoms): 2 s on 4 vCPUs (Intel Xeon).", "Together these used 7.2 vCPU-hours."]}}